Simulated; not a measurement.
{"title": "The binding of Co–B pairs in Cu", "host": {"structure": "face-centred cubic", "space_group": "Fm-3m (225)", "sites_in_the_supercell": 108, "its_shortest_side_Å": 10.7}, "method": "Plane-wave PAW DFT in VASP 6.6.1, at 0 K and with no zero-point energy, in one periodic supercell of the ideal crystal. The learned potential PET-MAD proposed starts, and r²SCAN relaxed them. PBEsol and RPBE are single points on those structures, scaled to each one's own volume, and might themselves prefer others. All three share r²SCAN's corrections for a denser k-mesh and for elastic images. Relaxations were at a fixed lattice, at 420 eV on a 2×2×2 shifted mesh. The pairs' began shaken, and any symmetry that they nearly ended with was then made exact. The guests' values are from final single points at 500 eV, on a 4×4×4 shifted mesh, with Gaussian smearing of 0.2 eV extrapolated to none. The denser mesh is 6×6×6 shifted, with r²SCAN's density held, so VASP warns of its stress and forces, which aren't used. The potential relaxed 33 placings of the pair, and r²SCAN 3 of those: the nearest few, and the potential's lowest. So a lower form, or a bound one further apart, can have been missed. Sites are compared without the correction for images, with a replaced atom going to the bulk. Alone, Co was relaxed with spin. The pairs were relaxed with spin, from one set of starting moments. A run with spin began with a few cycles of PBEsol+U, which aren't meant to converge, so that its moments started full. No value has a U.", "definitions": "A binding energy is the total energy of the two lone guests' cells, less that of the pair's cell and the perfect one, so it's positive where they attract. It's corrected for each cell's elastic energy with its periodic images, by point dipoles in an anisotropic continuum, from r²SCAN's stresses and stiffness in all three methods. Each guest is on the site that r²SCAN found lowest for it alone, of those listed as tried, and may shift in a pair. Only the lowest place of each sort is given, and another, such as a second kind of void, can lie within 0.03 eV. The host lacks only the atoms that the guests replace. No further vacancy, antisite or third guest takes part, and nothing precipitates, though any of those may lie far lower. Spins are collinear, with no spin–orbit coupling. A relaxation volume is that by which the free crystal would swell, and a moment is that in the atom's own sphere. A guest's neighbours are the host's atoms up to 0.35 Å beyond its nearest. A lone guest's offset of under 0.1 Å from its site may only be left from a shaken start.", "lab_check": "Pairs of a substitutional and an interstitial guest missed our mark against measurements. For O with Ti, V and Ta in Nb, r²SCAN binds too weakly by 0.19, 0.14 and 0.24 eV (27, 25 and 80%), so its mean error is 37% of their mean binding, where the mark was 30%. The signs and the order are right. Those measurements (Lauf and Altstetter, Acta Metall. 27, 1979) rest on a model of trapping in alloys of a few per cent. No other host, and no interstitial but O, was checked.", "known_errors": "The cell's size is probably the largest error. Going from 108 to 256 atoms moved r²SCAN's binding energy of the closest pair by 0.004 eV (2%) for Al–Al in Cu and 0.005 (10%) for Cu–Cu in Al, but by 0.08 (48%) for Ti–O in Al, whose greatest fell by 0.06 (60%). So one of under about 0.1 eV may be the cell's, even where the methods agree. Relaxing at the coarser settings can leave 0.02 eV, which is 20% of a weak binding of 0.1 eV. In five cases, denser meshes moved r²SCAN's by up to 0.024 eV (at most 14% of a case's largest), and the other two methods', with the shared correction, by up to 0.04 (at most 42%). In two, a higher cutoff with harder datasets moved them by up to 0.008 eV (5%). Those tests moved a lone guest's relaxation volume by up to 1.3 Å³ (20%). A harder search with the same potential, from another seed, found no lower pair in 6 of 6 cases. All these tests were in Al or Cu, but for one of the self-consistent mesh in Mo. Halving the smearing moves a binding energy by 0.005 eV on average (5% of a weak one), and by up to 0.025. No second code has repeated these values.", "host's_volume_per_atom_Å³": {"r²SCAN": 11.39, "PBEsol": 11.31, "RPBE": 12.41}, "lone_guests_in_r²SCAN": {"Co": {"site": "in place of Cu", "neighbours_Å": "12 Cu at 2.53", "off_its_site_Å": 0.0, "Bader_charge": 0.2, "moment_μB": 1.87, "relaxation_volume_Å³": 0.6, "principal_elastic_dipoles_eV": [0.6, 0.6, 0.6]}, "B": {"site": "between the sites", "other_sites_tried_eV_above_it": {"in place of Cu": 0.07}, "neighbours_Å": "6 Cu at 1.94", "Bader_charge": -0.25, "relaxation_volume_Å³": 10.2, "principal_elastic_dipoles_eV": [10.4, 10.4, 10.4]}}, "pairs": [{"distance_Å": 1.83, "binding_energy_eV": {"r²SCAN": 0.388, "PBEsol": 0.769, "RPBE": 0.682}, "of_which_the_corrections_eV": {"for_images": -0.003, "to_the_densest_mesh": -0.011}, "r²SCAN": {"shared_neighbours": 4, "change_in_relaxation_volume_Å³": -1.3, "host's_largest_move_Å": 0.16, "Co": {"neighbours_Å": "4 Cu at 2.47, 4 Cu at 2.54, 4 Cu at 2.74", "off_its_site_Å": 0.14, "Bader_charge": 0.04, "moment_μB": 1.29}, "B": {"neighbours_Å": "4 Cu at 1.95, 1 Cu at 1.97", "Bader_charge": -0.22, "moment_μB": -0.05}}}, {"distance_Å": 3.06, "binding_energy_eV": {"r²SCAN": -0.001, "PBEsol": 0.028, "RPBE": 0.014}, "of_which_the_corrections_eV": {"for_images": 0.002, "to_the_densest_mesh": -0.003}, "r²SCAN": {"shared_neighbours": 3, "change_in_relaxation_volume_Å³": -0.1, "host's_largest_move_Å": 0.17, "Co": {"neighbours_Å": "3 Cu at 2.53, 9 Cu at 2.55", "off_its_site_Å": 0.0, "Bader_charge": 0.23, "moment_μB": 1.89}, "B": {"neighbours_Å": "3 Cu at 1.94, 3 Cu at 1.95", "Bader_charge": -0.24, "moment_μB": 0.0}}}, {"distance_Å": 4.04, "binding_energy_eV": {"r²SCAN": 0.003, "PBEsol": 0.031, "RPBE": 0.028}, "of_which_the_corrections_eV": {"for_images": 0.002, "to_the_densest_mesh": -0.002}, "r²SCAN": {"shared_neighbours": 1, "change_in_relaxation_volume_Å³": 0.0, "host's_largest_move_Å": 0.16, "Co": {"neighbours_Å": "1 Cu at 2.47, 1 Cu at 2.50, 4 Cu at 2.52, 1 Cu at 2.53, 1 Cu at 2.54, 2 Cu at 2.55, 2 Cu at 2.56", "off_its_site_Å": 0.04, "Bader_charge": 0.19, "moment_μB": 1.87}, "B": {"neighbours_Å": "6 Cu at 1.94", "Bader_charge": -0.25, "moment_μB": 0.0}}}], "greatest_binding_energy_of_these_eV": {"r²SCAN": 0.388, "PBEsol": 0.769, "RPBE": 0.682}, "the_methods'_agreement": {"the_closest_form": "attracts in r²SCAN, PBEsol and RPBE", "each_method's_lowest_form": "attracts in r²SCAN, PBEsol and RPBE", "methods_that_prefer_another_form_than_r²SCAN's_by_over_0.02_eV": "none"}, "pairing_constant": {"about": "The number of pairs over the product of the lone guests' numbers, all three counted per host atom, in a dilute solution at equilibrium. It's summed over the listed forms that bind, each by its number of orientations, and has no vibrational or magnetic entropy, so it's good only to an order of magnitude at best. It's less sure where a lone guest rattles on its site, as F does in Cu, whose 24 orientations could as well count as one. The guests may not move fast enough to reach it.", "log10_at_100_°C": {"r²SCAN": 6.0, "PBEsol": 11.2, "RPBE": 10.0}, "log10_at_400_°C": {"r²SCAN": 3.7, "PBEsol": 6.5, "RPBE": 5.9}}, "atoms_near_r²SCAN's_lowest_pair_Å": "Co 0.00 0.00 0.00; B 0.00 0.00 1.83; Cu 1.95 0.00 1.93; Cu -1.95 0.00 1.93; Cu 0.00 1.95 1.93; Cu 0.00 -1.95 1.93; Cu 0.00 0.00 3.81; Cu 1.81 0.00 -1.68; Cu -1.81 0.00 -1.68; Cu 0.00 1.81 -1.68; Cu 0.00 -1.81 -1.68; Cu 1.79 1.79 0.12; Cu -1.79 1.79 0.12; Cu 1.79 -1.79 0.12; Cu -1.79 -1.79 0.12; Cu 1.80 1.80 3.72; Cu -1.80 1.80 3.72; Cu 1.80 -1.80 3.72; Cu -1.80 -1.80 3.72", "doubts": ["Some of these results are doubtful; see the notes after them."], "notes_on_the_results": {"doubts": ["For the lone B, a position in place of Cu lies only 0.07 eV higher, so it may be the real one.", "The methods' moments differ by over 1 μB in the pair at 1.83 Å. r²SCAN tends to overstate moments in metals, but any of them may also have missed its lowest state."]}, "run_times": ["a reference's energy against its size, by r²SCAN in VASP (1 atoms): 138 s on 32 vCPUs (AMD EPYC).", "a reference's energy against its size, by PBEsol in VASP (1 atoms): 50 s on 32 vCPUs (AMD EPYC).", "a reference's energy against its size, by RPBE in VASP (1 atoms): 55 s on 32 vCPUs (AMD EPYC).", "a relaxation by r²SCAN at the quick settings, in VASP, 9 runs (108 to 109 atoms): 539 to 4,213 s each on 32 vCPUs (AMD EPYC, Intel Xeon).", "the strained host, for its stiffness, by r²SCAN in VASP, 6 runs (1 atoms): 391 to 592 s each on 32 vCPUs (AMD EPYC).", "tests of the perfect cell for a distortion and a moment, by r²SCAN in VASP (108 atoms): 4,659 s on 32 vCPUs (AMD EPYC).", "a single point by r²SCAN at the final settings, and on a denser mesh with its density held, in VASP, 9 runs (108 to 109 atoms): 1,331 to 27,383 s each on 32 vCPUs (AMD EPYC, Intel Xeon).", "a search with the learned potential PET-MAD, 6 runs: 32 to 178 s each on 8 vCPUs (AMD EPYC, Intel Xeon).", "a single point by PBEsol at the final settings, in VASP, 6 runs (108 to 109 atoms): 366 to 10,992 s each on 32 vCPUs (AMD EPYC, Intel Xeon).", "a single point by RPBE at the final settings, in VASP, 6 runs (108 to 109 atoms): 449 to 7,440 s each on 32 vCPUs (AMD EPYC, Intel Xeon)."]}